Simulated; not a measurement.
{"formula": "Co4SnS8", "space_group": "F-43m", "property": "surface energy and band edges", "of": {"face": "(1 1 1)", "terminations": ["Co, with 3 S at 1.41 Å beneath it as cut", "Sn, with 3 S at 0.80 Å beneath it as cut"]}, "method": {"name": "r²SCAN on a slab, with HSE06 for the band edges that are marked so", "program": "dft", "known_error": "We haven't tested such a face's values against measurement."}, "notes": ["The slab has no spin, so any moment that Co would take up at the face is left out.", "The surface stress is rough: in our test on one face of a metal, it went from 0.8 to 1.9 N/m with the mesh and the thickness.", "The cut breaks 7.3 Co–S (2.34 Å) and 2.4 Sn–S (2.41 Å) bonds per nm², for the two new faces together.", "The slab's two sides differ, so its energy and stress are their means, and any pair of numbers is in the order of the terminations.", "The slab is bare and stoichiometric. A learned potential (PET-OMat) chose its cut and starting positions, from which r²SCAN relaxed it, with its middle held. A reconstruction may have been missed.", "The values leave out spin–orbit coupling."], "caution": "Some of these results are doubtful; see the notes after them.", "values": {"mean_surface_energy_J_per_m2": 0.7, "ionisation_energy_eV": null, "electron_affinity_eV": null, "mean_tensile_surface_stress_averaged_over_directions_N_per_m": -1.1, "outer_atoms_move_out_from_slab_middle_A": [{"Co": -1.53}, {"Sn": -1.86}]}, "structure": {"cell": {"a": 9.742}, "sites": [["Co", "16e", 0.3808, 0.3808, 0.3808], ["Sn", "4a", 0, 0, 0], ["S", "16e", 0.1429, 0.1429, 0.1429], ["S", "16e", 0.6075, 0.6075, 0.6075]], "relaxed_in": "r²SCAN", "starting_structure": "a calculated one from the Alexandria database", "slab": {"atoms": 39, "thickness_A": 16.9, "surface_cell": {"a": 6.89, "b": 6.89, "gamma": 120.0}}}, "ground_state": {"method": "r²SCAN", "program": "dft", "energy_above_hull_meV_per_atom": 48, "magnetic_order": "none"}, "notes_on_the_results": {"notes": ["Once relaxed, the slab seems to have an electric field inside, which tilts its levels from one face to the other. So its levels are unreliable, and aren't given as values.", "Relaxing forms new Co–S bonds of 2.21 Å in place of severed ones.", "It moves Sn atoms by up to 1.9 Å, so the values are of a face that has rearranged, and may no longer end as it was cut.", "The slab has no gap, because its faces have states of their own or charge passes between them. Moments or a larger reconstruction could open a gap and lower the energy.", "The surface stress isn't converged with thickness: a thinner slab gives -0.9 N/m.", "The remaining notes are on the crystal's structure and ground state.", "At its size, the gap in r²SCAN is typically 20 to 40% too narrow, by our tests, and can be under half the real one."]}, "run_times": {"this_property": ["The learned potential PET-OMat, first guess at the structure, which DFT may not use (13 atoms): 8 s on 4 vCPUs (AMD EPYC).", "The learned potential PET-OMat, screening and relaxations of candidate slabs, 3 runs (at most 128 atoms): from 63 s (1 face) to 4.3 min (7 faces) on 16 vCPUs, summing to 7.0 min.", "r²SCAN relaxation in a fixed cell (39 atoms, 16 k-points, cell with vacuum, 5 steps): 66 s on 4 vCPUs (Intel Xeon 6975P-C).", "r²SCAN relaxation in a fixed cell, 6 runs (cell with vacuum): from 20 s (26 atoms, 16 k-points, 6 steps) to 96 s (65 atoms, 12 k-points, 4 steps) on 16 vCPUs (Intel Xeon), summing to 5.7 min.", "r²SCAN single point, 8 runs: from 22 s (13 atoms, 175 k-points) to 3.4 min (13 atoms, 768 k-points) on 4 vCPUs, summing to 8.7 min.", "r²SCAN single point, 6 runs (cell with vacuum): from 24 s (26 atoms, 64 k-points) to 54 s (65 atoms, 15 k-points) on 16 vCPUs (Intel Xeon), summing to 3.4 min.", "r²SCAN single point with band energies, 2 runs (65 atoms, cell with vacuum): 64 s (25 k-points, bands at 10 k-points) and 1.9 min (15 k-points, bands at 14 k-points) on 16 vCPUs (Intel Xeon).", "r²SCAN single point with band energies, 2 runs (13 atoms, bands at 1 k-point): 15 s (4×4×4 k-mesh) and 17 s (5×5×5 k-mesh) on 4 vCPUs (Intel Xeon).", "HSE06 single point with band energies (13 atoms, 4×4×4 k-mesh, bands at 1 k-point): 32 s on 16 vCPUs (AMD EPYC).", "HSE06 single point, 3 runs (cell with vacuum): from 84 s (26 atoms, 9 k-points) to 2.9 min (39 atoms, 6 k-points) on 16 vCPUs (Intel Xeon), summing to 6.5 min.", "Together these used 7.6 vCPU-hours.", "These runs were for 3 cuts of its faces together."]}}